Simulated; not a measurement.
{"formula": "CsCl", "space_group": "Pm-3m", "property": "the electronic and static permittivities, Born charges and optical vibrations at Γ", "method": {"name": "the dielectric response, starting from the crystal as relaxed in PBE+D3", "program": "our DFT code", "run_in": "PBE+D3", "as_run": ["Our DFT code calculated the response to a field and the vibrations at Γ by perturbation theory in PBE+D3, for the relaxed crystal."], "by_quantity": ["birefringence: PBE+D3, of the electrons alone, at long wavelengths; in size", "refractive index: PBE+D3, of the electrons alone, at long wavelengths"], "in_general": "Perturbation theory gives the electronic permittivity and, except in most magnets, the Born charges. Where it can't take the ground state's functional, another stands in. Harmonic vibrations give the ions' part. Against measurements, r²SCAN's electronic permittivity was typically 5% off (HSE06's 2%), at worst 31% high or 66% low, and the top frequency 3%. Across 120 crystals, r²SCAN's static permittivity was typically 4% off below 20, and 21% above. Our DFT code gives the electrons' response and force constants. A repeat uses VASP. Our own scripts take slopes where runs give only forces or Berry phases, impose symmetry and sum rules, find the modes, and apply Gonze and Lee's formulas."}, "notes": ["Our DFT code calculated the response to a field and the vibrations at Γ by perturbation theory in PBE+D3, for the relaxed crystal."], "structure": {"cell": {"a": 4.132}, "sites": [["Cs", "1a", 0, 0, 0], ["Cl", "1b", 0.5, 0.5, 0.5]], "relaxed_in": "PBE+D3", "starting_structure": "a measured one from the Crystallography Open Database"}, "values": {"electronic_permittivity": 2.83, "static_permittivity": 8.4, "refractive_index": 1.684, "birefringence": 0, "lowest_optical_vibration_at_Γ_in_cm⁻¹": 89, "highest_vibration_at_Γ_without_the_longitudinal_shift_in_cm⁻¹": 89, "highest_vibration_at_Γ_with_the_longitudinal_shift_in_cm⁻¹": 154}, "notes_on_the_results": {"notes": ["Electronic permittivity ε∞, with the ions held: 2.83. Well below the gap and above the vibrations, the mean gives a refractive index of 1.684.", "Born charges in e, as means over directions: Cs +1.33, Cl −1.33.", "Static permittivity, with the ions free and the cell held: 8.38. The ions' part comes from the vibration at 89 cm⁻¹, whose kinetic energy is 79% Cl and 21% Cs.", "Optical vibrations at Γ, without the longitudinal shift, in cm⁻¹: 89* (×3). Those marked * are infrared-active. With the field that a long polar wave brings, the highest frequency in any direction is 154 cm⁻¹."]}, "run_times": {"this_calculation": ["Our DFT code, PBE+D3 DFPT Γ-point phonons, permittivity and Born charges with their ground state (2 atoms, 128 k-points, 128-point k-mesh for the field's response in a reduced basis): 7 s on 4 vCPUs (Intel Xeon)."]}}